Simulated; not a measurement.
{"formula": "Ti3Pd4Sb4", "space_group": "Pm", "property": "plasma frequency and Fermi velocity", "method": {"name": "r²SCAN", "program": "The DFT code and BoltzTraP2 26.3.1", "known_error": "In our tests on 28 metals, its plasma frequencies missed the measured ones by 13% in the median and were mostly too high, most of all in the magnets Fe and FeSn, at 1.7 and 2.6 times the measured."}, "notes": ["BoltzTraP2 interpolated the bands from 148 irreducible k-points. The sums over the Fermi surface are at 300 K, without spin–orbit coupling. The plasma frequency is Drude's, unscreened. All electrons are taken to have one mean free path λ, which isn't calculated. Correlations that make electrons heavier are left out.", "These are the figures of the magnetic order that is given, and can change much with that order."], "caution": "Some of these results are doubtful; see the notes after them.", "values": {"plasma_frequency_eV": 1.29, "rms_fermi_velocity_1e5_m_per_s": 2.1, "resistivity_times_mean_free_path_1e-16_ohm_m2": 64.0, "lowest_plasma_frequency_eV": 1.11, "highest_plasma_frequency_eV": 1.46, "resistivity_times_mean_free_path_along_best_axis_1e-16_ohm_m2": 55.4, "resistivity_times_mean_free_path_along_worst_axis_1e-16_ohm_m2": 82.1}, "structure": {"cell": {"a": 6.597, "b": 4.119, "c": 7.875, "beta": 90.61}, "sites": [["Ti", "1a", 0, 0, 0], ["Ti", "1a", 0.4866, 0, 0.0949], ["Ti", "1b", 0.5748, 0.5, 0.4999], ["Pd", "1a", 0.4141, 0, 0.7353], ["Pd", "1a", 0.8888, 0, 0.3611], ["Pd", "1b", 0.1835, 0.5, 0.2286], ["Pd", "1b", 0.6659, 0.5, 0.8588], ["Sb", "1a", 0.2947, 0, 0.4164], ["Sb", "1a", 0.8232, 0, 0.6844], ["Sb", "1b", 0.2547, 0.5, 0.8986], ["Sb", "1b", 0.7687, 0.5, 0.1798]], "relaxed_in": "r²SCAN", "starting_structure": "a calculated one from the Open Quantum Materials Database"}, "ground_state": {"method": "r²SCAN", "program": "dft", "energy_above_hull_meV_per_atom": 98, "magnetic_order": "antiferromagnetic", "kind_of_order_is_decided_in_this_method": false}, "notes_on_the_results": {"notes": ["The plasma frequency is 1.46 eV along b, 1.30 at 23° from the normal to the bc plane and 1.11 at 17° from [10−1], with a root mean square of 1.29. On their own k-mesh, these sums have 0.28 states per eV and atom at the Fermi level.", "The resistivity times λ is 55.4 × 10⁻¹⁶ Ω m² along b, 60.0 at 15° from the normal to the bc plane and 82.1 at 15° from c, with a harmonic mean of 64.0.", "In this method it has few carriers, whose number rests on a slight overlap of the bands, so these figures are only rough.", "The remaining notes are on the crystal's structure and ground state.", "The crystal lies 98 meV per atom above another structure of this formula, one from OQMD in space group I-42m.", "The magnetic order is undecided, since the lowest states are too close to rank with confidence. Only some starts reach its moments, and DFT often gives such a metal moments that the real one lacks, so this one's may not be real."]}, "run_times": {"this_property": ["r²SCAN single point with band energies, 3 runs (22 atoms, 210 k-points, spin-polarised): from 1.9 min (bands at 53 k-points) to 6.5 min (bands at 320 k-points) on 16 vCPUs (AMD EPYC), summing to 12 min.", "BoltzTraP2, band interpolation and Boltzmann transport, 2 runs (22 atoms, 16 bands): 3 s (53 irreducible k-points) and 3 s (148 irreducible k-points) on 4 vCPUs (AMD EPYC).", "Together these used 3.2 vCPU-hours."]}}